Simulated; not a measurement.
{"formula": "Ca8Ir2Cu", "space_group": "Cm", "property": "Mössbauer parameters", "of": {"nucleus": "193Ir"}, "method": {"name": "r²SCAN", "program": "dft", "known_error": "These runs use's own PAW data, which differ from the ground state's."}, "notes": ["Spin–orbit coupling is left out, which can move the gradients at and beside Ir. In our tests it moved some heavy elements' by next to nothing, and Bi's in Bi₂Se₃ by over half."], "values": {"sites": {"Ir": {"isomer_shift_mm_per_s": 2.29, "quadrupole_splitting_mm_per_s": -1.58, "Vzz_1e21_V_per_m2": -10.2, "asymmetry": 0.13, "Vzz_axis": "at 82° to its shortest bond (to Ca)"}}}, "structure": {"cell": {"a": 8.846, "b": 12.909, "c": 5.893, "beta": 105.29}, "sites": [["Ca", "2a", 0, 0, 0], ["Ca", "2a", 0.2501, 0, 0.5866], ["Ca", "4b", 0.1211, 0.2673, 0.7876], ["Ca", "4b", 0.3235, 0.3641, 0.3721], ["Ca", "4b", 0.423, 0.1365, 0.1933], ["Ir", "4b", 0.1253, 0.1854, 0.291], ["Cu", "2a", 0.6223, 0, 0.9415]], "relaxed_in": "r²SCAN", "starting_structure": "a calculated one from the Alexandria database"}, "ground_state": {"method": "r²SCAN", "program": "dft", "energy_above_hull_meV_per_atom": 75, "magnetic_order": "none"}, "notes_on_the_results": {"notes": ["The parameters are for atoms at rest. Velocities are for the γ ray of 73 keV. The splitting has the sign of eQVzz, for the ground level's tabulated quadrupole moment Q of +751 mb (Stone, IAEA, INDC(NDS)-0833, 2021).", "By Löwdin's projections in the DFT code, Ir's d orbitals hold 8.40 electrons, and dxy + dx²−y² − (dxz + dyz)/2 − dz² is +0.01, with z along the axis of Vzz. These counts move charge from anions to cations, so they compare only between sites with like neighbours, and to about 0.03 electron. A positive imbalance makes Vzz more positive, but uneven p orbitals, which aren't counted, often outweigh it.", "The isomer shift is against Ir metal, from the density at the nucleus by a straight line that is fitted to the measured shifts of 7 sites. So few sites make the known error itself unsure, and five of them are complex ions, which we calculated in salts of our own choice."]}, "run_times": {"this_property": ["r²SCAN single point with electric field gradients (11 atoms, 640 k-points): 6.7 min on 4 vCPUs (Intel Xeon).", "r²SCAN single point with electric field gradients on a coarser k-mesh as a check (11 atoms, 324 k-points): 3.7 min on 4 vCPUs (Intel Xeon).", "r²SCAN single point (11 atoms, 324 k-points): 31 s on 16 vCPUs (AMD EPYC).", "Together these used 50 vCPU-minutes."]}}